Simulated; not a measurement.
{"formula": "Ba2Pd3PtSn4", "space_group": "P-4m2", "property": "Mössbauer parameters", "of": {"nucleus": "119Sn"}, "method": {"name": "r²SCAN", "program": "dft", "known_error": "In our tests its isomer shifts missed 27 measured ones by 0.12 mm/s on average, and its splittings were typically a quarter off, and too large for tin(II)."}, "notes": ["The parameters are for atoms at rest. Velocities are for the γ ray of 23.87 keV. The splitting has the sign of eQVzz, for the excited level's tabulated quadrupole moment Q of −132 mb (Stone, IAEA, INDC(NDS)-0833, 2021). A site's number counts its element's sites in the structure's order.", "The isomer shift is against CaSnO₃ or SnO₂, from the density at the nucleus by a straight line that is fitted to the measured shifts of 27 sites. How well it ranks similar crystals hasn't been tested.", "Spin–orbit coupling is left out, which can move the gradients at and beside Pt and Sn. In our tests it moved some heavy elements' by next to nothing, and Bi's in Bi₂Se₃ by over half."], "values": {"sites": {"Sn1": {"isomer_shift_mm_per_s": 1.99, "quadrupole_splitting_mm_per_s": 1.21, "Vzz_1e21_V_per_m2": -14.6, "asymmetry": 0, "Vzz_axis": "along c"}, "Sn2": {"isomer_shift_mm_per_s": 1.99, "quadrupole_splitting_mm_per_s": 1.24, "Vzz_1e21_V_per_m2": -15.0, "asymmetry": 0, "Vzz_axis": "along c"}, "Sn3": {"isomer_shift_mm_per_s": 1.87, "quadrupole_splitting_mm_per_s": -0.18, "Vzz_1e21_V_per_m2": 2.12, "asymmetry": 0.57, "Vzz_axis": "at right angles to c"}}, "mean_isomer_shift_mm_per_s": 1.93}, "structure": {"cell": {"a": 4.741, "c": 10.899}, "sites": [["Ba", "2g", 0, 0.5, 0.2467], ["Pd", "1a", 0, 0, 0], ["Pd", "2g", 0, 0.5, 0.6286], ["Pt", "1b", 0.5, 0.5, 0], ["Sn", "1c", 0.5, 0.5, 0.5], ["Sn", "1d", 0, 0, 0.5], ["Sn", "2g", 0, 0.5, 0.8823]], "relaxed_in": "r²SCAN", "starting_structure": "a calculated one from the Alexandria database"}, "ground_state": {"method": "r²SCAN", "program": "dft", "energy_above_hull_meV_per_atom": 20, "magnetic_order": "none"}, "notes_on_the_results": {"notes": ["By Löwdin's projections, Sn1's valence shell holds 1.42 s and 2.65 p electrons, of which the p orbital along the axis of Vzz holds 1.01 electrons, and the two across it 0.82 each on average; Sn2's valence shell holds 1.42 s and 2.66 p electrons, of which the p orbital along the axis of Vzz holds 1.02 electrons, and the two across it 0.82 each on average; Sn3's valence shell holds 1.41 s and 2.73 p electrons, of which the p orbital along the axis of Vzz holds 0.89 electrons, and the two across it 0.92 each on average. These counts move charge from anions to cations, so they compare only between sites with like neighbours, and to about 0.03 electron. In our tests an imbalance of under 0.2 electron followed the gradient poorly. In a few test crystals an s electron was worth about +3.6 mm/s of shift, and a p electron −0.4."]}, "run_times": {"this_property": ["r²SCAN single point with electric field gradients, 2 runs (10 atoms): 26 s (768 k-points) and 28 s (1,620 k-points) on 16 vCPUs (AMD EPYC).", "r²SCAN single point (10 atoms, 384 k-points): 56 s on 4 vCPUs (AMD EPYC).", "Together these used 18 vCPU-minutes."]}}